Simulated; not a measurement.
{"property": "migration barrier of a dopant or an impurity", "host": "InP", "host_structure": "zinc-blende", "guest": "F", "defect": "interstitial F", "charge": -1, "unpaired_electrons": 0, "choice_of_charge": "A rough first look in r²SCAN tried the charges +1 and −1. This one was taken as the lowest of those over part of the gap. It needn't be the stable one at a given Fermi level.", "definition": "The highest point of the lowest path that was found on which the guest can travel without end in at least one direction, counted from the defect's lowest form (a form is a relaxed local minimum), at a fixed charge and spin. As for diffusion in equilibrium, the path needn't pass through that form, though a guest that starts there has to get out of it first. The guest may take a host atom's site while that atom stays beside it (within 3.3 Å for the lowest form, unless the path has a lower one, and about 4.7 Å on the way, or 0.3 Å more in the larger cell). It leaves out the energy to form the defect, and any trapping at others.", "method": "Plane-wave PAW DFT in our DFT code, on the host's r²SCAN lattice, with the supercell fixed and all atoms free. Forms were relaxed from many starts and joined by climbing-image elastic bands, in r²SCAN at 420 eV, in 64 sites with 2×2×2 k-points. The search then went on from its low forms and hops in 216 sites with one mean-value k-point. In all it took 39 relaxations and 10 bands in r²SCAN. r²SCAN's barrier is from single points on the deciding structures, at 520 eV with 2×2×2 k-points. HSE06's adds to each of those the change from r²SCAN to HSE06 in the 64-site cell, where both relaxed the forms and the bands. HSE06 had no search of its own. The barrier has no spin polarisation. Single points at 420 eV, with the searches' k-points, then tested the lowest form and the highest saddle against r²SCAN's triplet and, if that lay under 2.5 eV above, against a start with opposite spins. Warnings about magnetism can come from those. A charged cell has a uniform background, and no correction, which would nearly cancel in a barrier. There is no zero-point, thermal, spin–orbit or added dispersion term.", "known_errors": "Against measured barriers of interstitials, r²SCAN missed 13 in covalent semiconductors, mostly silicon, by 0.11 eV on average (at worst 0.75 too low); 5 of H, Li and He in TiO₂, SnO₂ and In₂O₃ by 0.42 eV on average (at worst 1.15 too low); and 10 loosely measured ones, most in nitrides, by 0.43 eV on average (at worst 1.15 too low). HSE06 did about as well. None was of a halogen or in HfO₂, ZrO₂ or Al₂O₃, and a measured barrier can include trapping or be along a harder direction. The search can miss a lower form or path. A second one, with other random starts and twice the effort, moved 3 of 97 barriers by over 0.1 eV. VASP, on the same structures, came within 0.02 eV of 18 r²SCAN barriers of closed-shell defects in hosts with a gap, on average, and 0.11 at worst.", "migration_barrier_eV": {"r2SCAN": 1.1, "HSE06": 1.05}, "r2SCAN_barrier_is_for_travel": "in all three dimensions", "directions": {"about": "These are r²SCAN's as relaxed, and those by extent count from form A. Directions and planes are in the conventional cell, and stand for their equivalents, which together may span more dimensions than one path does. All but the lowest had a lighter search, and so are upper bounds.", "r2SCAN_barriers_by_extent_of_travel_eV": {"in all three dimensions": 1.1}}, "path": {"about": "Structures and energies here are r²SCAN's as relaxed, before the final single points, and energies count from form A. A letter stands for all of a form's copies by symmetry, and a hop may be taken either way. Up to five of the lowest forms are listed, with those on the path. Other atoms than those named may lie well off their sites.", "forms": {"A": {"r2SCAN_energy_eV": 0.0, "is": "F between the sites. Nearest to the guest are 4 In at 2.41 to 2.42 Å."}, "B": {"r2SCAN_energy_eV": 1.1, "is": "F between the sites. Nearest to the guest are 4 P at 2.68 to 2.72 Å and 6 In at 2.78 to 2.92 Å."}}, "hops": [{"hop": 1, "between": ["A", "A"], "largest_moves": "F by 4.2 Å", "r2SCAN_energies_along_it_eV": [0.0, 0.2, 0.68, 1.0, 1.09, 1.1, 1.07, 0.97, 0.66, 0.23, 0.0], "is_the_highest": true}], "a_sequence_of_hops_that_repeats": [1], "at_the_highest_saddle": "Nearest to the guest are 4 P at 2.68 to 2.72 Å and 6 In at 2.80 to 2.90 Å."}, "r2SCAN_as_relaxed_by_sites_in_the_supercell_eV": {"64": 1.11, "216": 1.1, "64, for the larger cell's form and saddle": 1.11}, "structures": {"about": "The cells are the host's r²SCAN ones. The atoms are those within 4.5 Å of the guest, in Å from it, as r²SCAN relaxed them. The saddle needn't lie beside the lowest form.", "space_group": "F-43m (216)", "conventional_cell_ang": [[5.907, 0.0, 0.0], [0.0, 5.907, 0.0], [0.0, 0.0, 5.907]], "supercell_ang": [[0.0, -17.722, 0.0], [-17.722, 0.0, 0.0], [0.0, 0.0, -17.722]], "lowest_form": ["F 0.00 0.00 0.00", "In -1.39 1.39 1.39", "In 1.40 -1.39 1.39", "In 1.40 1.39 -1.39", "In -1.39 -1.40 -1.40", "P -3.03 0.00 0.00", "P 0.01 3.04 0.00", "P 0.01 0.00 -3.04", "P 0.00 0.00 3.04", "P 0.00 -3.04 0.00", "P 3.04 0.00 0.00"], "highest_saddle": ["F 0.00 0.00 0.00", "P -1.54 1.59 -1.52", "P 1.59 -1.54 -1.52", "P -1.53 -1.53 1.60", "P 1.57 1.57 1.58", "In 0.03 0.03 -2.80", "In 0.03 -2.82 0.04", "In -2.82 0.03 0.04", "In 2.88 0.02 0.03", "In 0.02 2.89 0.03", "In 0.02 0.02 2.90"]}, "warnings_in_any_run_including_those_set_aside": {"cutoff_below_recommended": "The cutoff of 420 eV is below the recommended 500 eV.", "barrier_in_doubt": "The path is highest at an end point, so it has no barrier, to the accuracy of force_tolerance.", "lost_moment": "An atom or the cell lost its initial magnetic moment."}, "run_times": ["a first look at one charge, with several r²SCAN relaxations side by side, in our DFT code (65 atoms): 685 s on 16 vCPUs (AMD EPYC).", "a stretch of the search, which is many r²SCAN relaxations and elastic bands, in our DFT code (65 atoms): 3,683 s on 16 vCPUs (AMD EPYC).", "r²SCAN single point, in our DFT code, 2 runs (65 atoms): 58 s each on 16 vCPUs (AMD EPYC).", "a stretch of the search, which is many r²SCAN relaxations and elastic bands, in our DFT code (217 atoms): 1,826 s on 32 vCPUs (AMD EPYC).", "r²SCAN single point, at the higher cutoff and on the finer mesh, in our DFT code, 2 runs (217 atoms): 343 to 397 s each on 16 vCPUs (AMD EPYC).", "relaxations in r²SCAN and then in HSE06, in our DFT code (65 atoms): 215 s on 16 vCPUs (AMD EPYC).", "elastic bands in r²SCAN and then in HSE06, with their ends' relaxations, in our DFT code (65 atoms): 1,144 s on 16 vCPUs (AMD EPYC).", "HSE06 single point, in our DFT code (65 atoms): 212 s on 16 vCPUs (AMD EPYC).", "r²SCAN single points that test a closed shell against spin-polarised states, in our DFT code (217 atoms): 426 s on 32 vCPUs (AMD EPYC).", "r²SCAN and HSE06 single points that test a closed shell against spin-polarised states, in our DFT code, 2 runs (65 atoms): 1,018 to 1,163 s each on 16 vCPUs (AMD EPYC)."]}